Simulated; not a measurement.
{"formula": "Ti0.25Ta0.75Fe2", "space_group": "P6_3/mmc", "property": "random alloy", "of": {"alloy": "Ti1-xTaxFe2", "x": 0.75}, "method": {"name": "r²SCAN on a special quasirandom cell of 48 atoms, at 0 K and without the entropy of mixing", "program": "The DFT code, and icet 4.0 for the arrangement", "known_error": "We have no test on such alloys, and in our tests on eight alloys of two metals, the mixing energy missed the measured or fitted one by 17 meV per atom on average, and by 48 in Cu–Au."}, "notes": ["In our tests on metals, r²SCAN made strong magnets' moments 14% too large on average, and gave moments to many that have no magnetic order, which can also shift a mixing energy.", "Spin–orbit coupling is left out, though it is strong on Ta, and can change or remove the moments, and with them the order and any gap.", "The cell holds only 4 Ti atoms, so it is a rough stand-in for a random alloy.", "The distances are means over each shared site's 16 nearest atoms.", "r²SCAN puts the magnetic metals Cr, Fe and Co too low in energy beside many of their compounds, so one that has been made can seem unstable, most of all where that element is among its competing phases. In our tests, the formation energies of CoSb, Co₂P, Zr₂Co, HfCo₂, FeGe, FeSi and Cr₃Si lay about 0.1 to 0.2 eV per atom above measured ones, but those of Pt's alloys with Cr or Fe (CrPt₃, FePt, FePt₃ and Fe₃Pt) lay about as far below."], "structure": {"cell": {"a": 4.852, "c": 7.901}, "sites": [[{"Ti": 0.25, "Ta": 0.75}, "4f", "1/3", "2/3", 0.0589], ["Fe", "2a", 0, 0, 0], ["Fe", "6h", 0.831, 0.662, 0.25]], "relaxed_in": "r²SCAN", "starting_structure": "one between the relaxed TiFe2 and TaFe2, both begun in the structure of TiFe2, which is a measured one from the Crystallography Open Database"}, "values": {"mixing_energy_meV_per_atom": 6.3, "interaction_parameter_eV_per_shared_site": 0.101, "formation_energy_eV_per_atom": -0.109, "net_spin_moment_μB_per_atom": 1.35, "mean_sizes_of_spin_moments_in_atomic_spheres_μB": {"Ta": 0.33, "Ti": 0.89, "Fe": 2.47}, "density_g_per_cm3": 10.69, "volume_Å3_per_atom": 13.42, "volume_above_vegards_law_percent": -0.2, "mean_nearest_neighbour_distances_Å": {"Ti–Ti": 2.93, "Ti–Ta": 2.97, "Ti–Fe": 2.84, "Ta–Ta": 2.97, "Ta–Fe": 2.84}}, "ground_state": {"method": "r²SCAN", "program": "dft", "energy_above_hull_meV_per_atom": 8}, "notes_on_the_results": {"notes": ["The mixing energy takes the end members on the cell's own k-points, and would be 6.3 meV per atom with them on their usual meshes. In our tests on small cells of metals, the k-points left errors of up to 4 meV per atom in the mixing energy.", "The cell's spins were started in the ferromagnetic order that was found for TaFe2, but any on Ti as they lie in TiFe2. No other start was tried, so a lower state may exist, and a real alloy's spins may be disordered. The mixing energy is taken from each end member's own lowest state, which for TiFe2 is ferrimagnetic.", "Of its spins, 12 of the 12 on Ta and 4 of the 4 on Ti ended against the net moment, and none had turned over.", "The structure is the supercell's average, in TiFe2's symmetry, and the atoms lie up to 0.02 Å from its sites. A learned potential took the relaxation's first steps, and DFT finished it.", "The formation energy is relative to bcc Ta, ω-Ti (lower in r²SCAN than its usual form) and ferromagnetic bcc Fe.", "The TiFe₂ on the hull lies 7 meV per atom below a measured form, which is in space group P6_3/mmc (COD 1539904).", "Another structure of this formula, one from Alexandria in space group R3m, lies 2 meV per atom below the crystal, which counts as a tie, and has nearly the same volume."]}, "run_times": {"this_property": ["r²SCAN single point, 14 runs (12 atoms, spin-polarised): from 16 s (75 k-points) to 85 s (320 k-points, light settings) on 4 vCPUs (AMD EPYC), summing to 14 min.", "r²SCAN single point, 22 runs (12 atoms, 320 k-points, spin-polarised, light settings): 42 s to 7.3 min each on 16 vCPUs (AMD EPYC), summing to 74 min.", "r²SCAN relaxation (12 atoms, 320 k-points, spin-polarised, 6 steps): 13 s on 16 vCPUs (AMD EPYC).", "r²SCAN single point, 8 runs (12 atoms, 320 k-points, light settings): from 8 s to 25 s (spin-polarised) on 4 vCPUs (AMD EPYC), summing to 2.4 min.", "r²SCAN single point, 8 runs (spin-polarised): from 12 s (12 atoms, 700 k-points) to 28 s (24 atoms, 160 k-points, light settings) on 16 vCPUs (AMD EPYC), summing to 3.0 min.", "r²SCAN relaxation, with its SCF unconverged (24 atoms, 128 k-points, spin-polarised, 1 step): 4.4 min on 16 vCPUs (AMD EPYC).", "r²SCAN relaxation (24 atoms, 128 k-points, spin-polarised, 7 steps): 28 min on 16 vCPUs (AMD EPYC).", "r²SCAN single point with band energies (12 atoms, 700 k-points, bands at 138 k-points, spin-polarised): 22 s on 16 vCPUs (AMD EPYC).", "The learned potential PET-OMat, first guess at the structure, which DFT may not use (12 atoms): 8 s on 4 vCPUs (Intel Xeon).", "r²SCAN single point, 5 runs (12 atoms): from 12 s (320 k-points, light settings) to 52 s (320 k-points, spin-polarised, light settings) on 4 vCPUs (Intel Xeon), summing to 2.3 min.", "r²SCAN single point, 11 runs (spin-polarised): from 7 s (12 atoms, 700 k-points) to 5.2 min (48 atoms, 150 k-points) on 16 vCPUs, summing to 9.2 min.", "r²SCAN relaxation, 4 runs (spin-polarised): from 9 s (12 atoms, 320 k-points, 6 steps) to 8.2 min (48 atoms, 4×4×4 k-mesh, 5 steps) on 16 vCPUs, summing to 9.8 min.", "r²SCAN single point with band energies (12 atoms, 700 k-points, bands at 138 k-points, spin-polarised): 37 s on 16 vCPUs (Intel Xeon).", "The learned potential PET-OMat, relaxations of the shaken end members, with the choice of their supercell (48 atoms): 26 s on 4 vCPUs (Intel Xeon).", "icet and the learned potential PET-OMat, search for a special quasirandom structure, and its relaxation to start DFT from (48 atoms): 19 s on 4 vCPUs (Intel Xeon).", "Together these used 36 vCPU-hours.", "Its runs, timed or not, include those on its pure end members."]}}